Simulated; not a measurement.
{"formula": "Ca3MgIr3", "space_group": "Cmcm", "property": "Mössbauer parameters", "of": {"nucleus": "193Ir"}, "method": {"name": "r²SCAN", "program": "dft", "known_error": "These runs use the DFT code's usual PAW data, as the ground state did."}, "notes": ["The hyperfine field rests on the calculated magnetic order, leaves out its orbital and dipolar parts, which can be as large, and isn't given as a value. It has hardly been tested at this nucleus, and may be several times off.", "Spin–orbit coupling is left out, which can move the gradients at and beside Ir. In our tests it moved some heavy elements' by next to nothing, and Bi's in Bi₂Se₃ by over half.", "The gradients are those of the magnetic state, whose order, uneven filling of the orbitals or slight distortion can give a site a gradient or an asymmetry that the structure's symmetry forbids."], "caution": "The crystal's structure or ground state is in some doubt; see the notes after the results.", "structure": {"cell": {"a": 4.49, "b": 10.437, "c": 13.274}, "sites": [["Ca", "4c", 0, 0.0074, 0.25], ["Ca", "8f", 0, 0.28, 0.6104], ["Mg", "4a", 0, 0, 0], ["Ir", "4c", 0, 0.3155, 0.25], ["Ir", "8f", 0, 0.4338, 0.0866]], "relaxed_in": "r²SCAN", "starting_structure": "a guess, made by putting other elements into another crystal's structure, and relaxing or resizing it with learned potentials"}, "values": {"sites": {"Ir1": {"isomer_shift_mm_per_s": 2.29, "quadrupole_splitting_mm_per_s": -2.1, "Vzz_1e21_V_per_m2": -12.5, "asymmetry": 0.72, "Vzz_axis": "along b", "contact_hyperfine_field_T": null}, "Ir2": {"isomer_shift_mm_per_s": 1.79, "quadrupole_splitting_mm_per_s": -4.12, "Vzz_1e21_V_per_m2": -26.3, "asymmetry": 0.3, "Vzz_axis": "towards a neighbouring Ir", "contact_hyperfine_field_T": null}}, "mean_isomer_shift_mm_per_s": 1.96}, "ground_state": {"method": "r²SCAN", "program": "dft", "energy_above_hull_meV_per_atom": 0, "magnetic_order": "antiferromagnetic", "kind_of_order_is_decided_in_this_method": false}, "notes_on_the_results": {"notes": ["The parameters are for atoms at rest. Velocities are for the γ ray of 73 keV. The splitting has the sign of eQVzz, for the ground level's tabulated quadrupole moment Q of +751 mb (Stone, IAEA, INDC(NDS)-0833, 2021). A site's number counts its element's sites in the structure's order.", "At Ir1 the calculation gives a contact hyperfine field of size 2.6 T.", "At Ir2 the calculation gives a contact hyperfine field of size 4.1 T.", "By Löwdin's projections in the DFT code, Ir1's d orbitals hold 8.17 electrons, and dxy + dx²−y² − (dxz + dyz)/2 − dz² is −0.14, with z along the axis of Vzz; Ir2's d orbitals hold 8.29 electrons, and dxy + dx²−y² − (dxz + dyz)/2 − dz² is +0.43, with z along the axis of Vzz. These counts move charge from anions to cations, so they compare only between sites with like neighbours, and to about 0.03 electron. A positive imbalance makes Vzz more positive, but uneven p orbitals, which aren't counted, often outweigh it.", "The isomer shift is against Ir metal, from the density at the nucleus by a straight line that is fitted to the measured shifts of 7 sites. So few sites make the known error itself unsure, and five of them are complex ions, which we calculated in salts of our own choice.", "The remaining notes are on the crystal's structure and ground state.", "The magnetic order is undecided, since the lowest states are too close to rank with confidence. DFT often gives a metal weak moments that the real one lacks, so this one's may not be real.", "Spin–orbit coupling takes the ground state's density of states at the Fermi level from 0.29 to 0.44 per eV per atom.", "Spin–orbit coupling takes the ground state's largest spin moment from 0.25 to 0.14 μB."]}, "run_times": {"this_property": ["r²SCAN single point with electric field gradients (28 atoms, 162 k-points, spin-polarised): 2.8 min on 16 vCPUs (Intel Xeon).", "r²SCAN single point with electric field gradients on a coarser k-mesh as a check (28 atoms, 84 k-points, spin-polarised): 48 s on 16 vCPUs (Intel Xeon).", "r²SCAN single point (28 atoms, 144 k-points, spin-polarised): 95 s on 16 vCPUs (AMD EPYC).", "Together these used 83 vCPU-minutes."]}}